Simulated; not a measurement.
{"film": "amorphous ZnSnO₃", "guest": "Sr", "method": "Plane-wave PAW DFT in our DFT code, at Γ, in fixed periodic cells with one added atom of the guest. Many starts were proposed by a learned potential, and r²SCAN found every structure here, with a cutoff of 330 eV, coarse grids and a held total spin. Energies are single points at those structures, with a free spin and the program's search for lower electronic states, in r²SCAN, r²SCAN+rVV10 and PBEsol at 570 eV, and in HSE06 and DD-PBE0 at 510 eV. (The cutoffs are smooth, and the program's warnings quote their upper ends, 10% higher.) Another method may prefer another site, spin or path than r²SCAN's. DD-PBE0 is PBE0 with 1/ε∞ of exact exchange, here 0.24. A full shell with a wide gap was tested for a magnetic state only in r²SCAN. There is no spin–orbit coupling, and no thermal or zero-point term. A cell's highest filled and lowest empty Kohn–Sham levels are given where they lie at the guest, shifted for its images, which can put them outside the gap.", "cells": "The film is modelled by 6 periodic cells, with no surface, which were chosen from 8 for a low energy and a wide gap. First the learned potential PET-MAD-S 1.6 quenched them from the melt at a median rate of about 60 K/ps, with springs to keep hot anions from pairing. r²SCAN, in an earlier build of our DFT code, then aged each by keeping whichever of over 100 local disturbances lowered it, and r²SCAN+rVV10 relaxed it to zero stress. This record uses 2 of them.", "check_against_measurements": "We found no measured energy of solution or charge level to check these against. Ten ions' bonds in silica, two silicate glasses and As₂Se₃ were a mean of 3.7% from those in X-ray absorption, and mostly too long, which missed our mark of 3%. The measured ions have compensating charges nearby, which these lack, and six are in a glass of another composition.", "known_errors": "Cells scatter by a median 0.14 eV, and in 10 trials another seed's first search moved the stablest energy by a mean of 0.15 eV (each about 6% of a typical one), and at worst by 0.65 eV. In cells four times as large, 9 energies at charge +1 moved by a mean of 0.02 eV (about 1%), 16 at +2 by 0.10 eV (2%), and 10 at higher charges by 0.25 eV (5%), and at worst by 0.53 eV. About a tenth of charged sites have a potential that is centred away from the guest, and can be further off. VASP's r²SCAN, at the same structures, differed from 21 energies of solution by a mean of 0.04 eV (1.5%). A search twice as hard found a site over 0.1 eV lower for 16 of 81 charges, and ended that much higher for 3. Real films have rarer and deeper sites, and other defects, than a few small cells do, and their density may differ.", "film_alone": {"atoms_in_a_cell": {"O": 63, "Sn": 21, "Zn": 21}, "density_g_per_cm3": 6.42, "r²SCAN_permittivity_at_Γ_as_a_median_of_three_cells": {"static": 15.03, "optical": 4.12}, "gap_at_Γ_eV": {"r²SCAN": 1.27, "r²SCAN+rVV10": 1.23, "PBEsol": 0.72, "HSE06": 2.41, "DD-PBE0": 3.04}}, "definitions": "An energy of solution is that of moving one atom from its own crystal (fcc Sr, relaxed in each semilocal method on a dense mesh), or from the vacuum, to the lowest site found in a cell. Any electrons go to or from the middle of that method's gap. A real contact sets another Fermi level, and each eV higher adds the charge × 1 eV, so a negative energy needn't mean that the metal dissolves. A charge is the whole cell's, and needn't be the guest's oxidation state. Its images are corrected by Kumagai and Oba's scheme. Charges from 0 to +2 were tried. A learned potential relaxed over 100 starts in a cell, in its voids and its bonds, and at each charge r²SCAN relaxed the lowest few and some others. In cell 1 r²SCAN also started from low sites found there for Ca. The guest replaces no atom, so a slow reaction with the film could end lower. A charge has values only if r²SCAN leaves no loose electron, hole or spin in the film in at least half of the cells, though the film's own bonds may take up or give a pair of electrons. A level under 0 or over the gap lies in a band. Two of the film's atoms count as bonded up to 0.33 Å over their covalent radii's sum, unless both are Si, Ge, B or P and they share two or more N, O or C neighbours. A bond is listed as broken or made only if their distance also changes by over 0.5 Å, and a metal's contacts with metals, Si or Ge aren't listed.", "stablest_charge_at_mid-gap": {"r²SCAN": "+2", "r²SCAN+rVV10": "+2", "PBEsol": "+2", "HSE06": "+2", "DD-PBE0": "+2"}, "its_mean_energy_of_solution_eV": {"from_its_crystal": {"r²SCAN": -6.06, "r²SCAN+rVV10": -6.39, "PBEsol": -6.17}, "from_the_free_atom": {"r²SCAN": -7.89, "r²SCAN+rVV10": -8.36, "PBEsol": -7.98, "HSE06": -7.92, "DD-PBE0": -7.97}}, "methods_agree_on": {"the_sign_from_its_crystal": true, "the_sign_from_the_free_atom": true}, "by_charge": {"+2": {"mean_from_its_crystal_eV": {"r²SCAN": -6.06, "r²SCAN+rVV10": -6.39, "PBEsol": -6.17}, "mean_from_the_free_atom_eV": {"r²SCAN": -7.89, "r²SCAN+rVV10": -8.36, "PBEsol": -7.98, "HSE06": -7.92, "DD-PBE0": -7.97}, "r²SCAN_lowest_sites": {"cell 1": {"from_its_crystal_eV": -5.97, "charge_correction_in_that_eV": 0.52, "film's_bonds_changed": {"broken": {"Sn–O": 3, "Zn–O": 9}, "made": {"Sn–O": 4, "Zn–O": 6}}, "neighbours_Å": "O 2.46, O 2.46, O 2.50, O 2.61, O 2.73, O 2.73, O 2.77, O 3.02, O 3.12", "guest's_Bader_charge_e": 1.64, "cell's_moment_μB": 0, "atoms_within_3.6_Å_of_the_guest_xyz": "O -1.36 1.70 -1.12; O 1.14 2.16 0.25; O -1.48 -1.28 1.56; O 1.26 -1.21 1.94; O 0.71 0.44 -2.60; O 2.72 -0.10 -0.27; O -2.57 -0.69 -0.77; O 1.56 -2.06 -1.56; O -0.50 0.59 3.02; Zn 2.47 -1.85 0.61; Zn -2.23 0.44 2.20; Zn 0.13 2.34 -2.18; Zn -2.30 0.51 -2.28; Sn 2.50 -0.41 -2.26; O -0.78 -3.29 -0.47; Sn -2.49 -2.50 0.26; Sn -0.31 -1.47 3.21"}, "cell 2": {"from_its_crystal_eV": -6.15, "charge_correction_in_that_eV": 0.51, "film's_bonds_changed": "none", "neighbours_Å": "O 2.44, O 2.53, O 2.54, O 2.57, O 2.57, O 2.58, O 2.62, O 2.67, O 2.83", "guest's_Bader_charge_e": 1.6, "cell's_moment_μB": 0, "atoms_within_3.6_Å_of_the_guest_xyz": "O -0.10 2.43 -0.10; O 0.96 -1.65 1.65; O -2.07 -0.52 1.38; O 2.44 0.72 -0.35; O -1.22 -2.23 -0.37; O 0.87 1.12 2.15; O 0.76 0.96 -2.32; O -2.22 0.45 -1.42; O 1.73 -1.89 -1.21; Zn -0.88 -2.26 1.66; Sn 1.84 2.41 0.86; Zn -0.04 -2.55 -1.94; Sn -2.97 -1.18 -0.39; Zn -1.06 0.25 -3.09; Sn 2.42 -0.22 -2.24; Sn 0.50 2.90 -1.99; O 0.19 -1.20 -3.36"}}}}, "charges_with_no_value": {"0": "In r²SCAN an electron lies in the film, away from the guest, in most or all of the cells.", "+1": "In r²SCAN an electron lies in the film, away from the guest, in most or all of the cells."}, "run_times": ["the guest's starting places, by geometry alone, 2 runs: 5 to 7 s each on 4 vCPUs (AMD EPYC 9755).", "relaxations with a learned potential, and not DFT, 12 runs (106 atoms): 3 to 24 s each on one shared H100.", "relaxations at each charge, in r²SCAN at the searches' cutoff, in our DFT code, 2 runs (106 atoms): 33 to 41 s each on one H100.", "relaxations at each charge, in r²SCAN at the searches' cutoff, in our DFT code, 2 runs (106 atoms): 2 to 58 s each on 4 vCPUs (AMD EPYC 9755).", "single points in r²SCAN, then r²SCAN+rVV10, then PBEsol, with the search for lower states, in our DFT code, 4 runs (105 to 106 atoms): 123 to 166 s each on 8 vCPUs (AMD EPYC, AMD EPYC 9755).", "single points in HSE06, then DD-PBE0, with the search for lower states, in our DFT code, 2 runs (105 atoms): 32 to 37 s each on one H200.", "relaxations of the film with the guest taken out, in r²SCAN at the searches' cutoff, in our DFT code, 2 runs (105 atoms): 64 to 168 s each on 4 vCPUs (AMD EPYC 9755).", "single points in r²SCAN, with the search for lower states, in our DFT code (105 atoms): 68 s on 8 vCPUs (AMD EPYC 9755).", "single points in HSE06, then DD-PBE0, with the search for lower states, in our DFT code, 2 runs (106 atoms): 33 s each on one H100.", "the free atom in r²SCAN, in our DFT code (1 atoms): 42 s on 8 vCPUs (AMD EPYC).", "the free atom in r²SCAN+rVV10, in our DFT code (1 atoms): 44 s on 8 vCPUs (AMD EPYC).", "the free atom in PBEsol, in our DFT code (1 atoms): 8 s on 8 vCPUs (AMD EPYC).", "the free atom in HSE06, in our DFT code (1 atoms): 36 s on 8 vCPUs (AMD EPYC).", "the free atom in DD-PBE0, in our DFT code (1 atoms): 47 s on 8 vCPUs (AMD EPYC).", "the guest's own crystal, relaxed in r²SCAN, in our DFT code (1 atoms): 41 s on 8 vCPUs (AMD EPYC).", "the guest's own crystal, relaxed in r²SCAN+rVV10, in our DFT code (1 atoms): 44 s on 8 vCPUs (AMD EPYC).", "the guest's own crystal, relaxed in PBEsol, in our DFT code (1 atoms): 12 s on 8 vCPUs (AMD EPYC)."]}